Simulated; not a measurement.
{"formula": "NiRhB", "space_group": "Fdd2", "property": "optical response and colour of a metal", "method": {"name": "r²SCAN", "program": "dft", "known_error": "In our tests on 21 metals, its reflectance near 633 nm missed the measured one by 4 percentage points in the median, but by 19 to 28 in copper, TiN and AuAl₂, and in an earlier test by 38 in VN."}, "notes": ["The spectrum is that of independent particles, without local fields or spin–orbit coupling. The free electrons' damping isn't calculated, but taken as 0.1 eV. The transitions between bands are smeared by 0.1 eV, and their lifetimes, which would smooth peaks and dips, are left out.", "A reflectance is a flat surface's at normal incidence, and the colour is that of its mirror reflection in daylight. They and ε are means over polarisations. The film is free-standing and has that mean ε, and the sunlight is AM1.5G. The sphere is far smaller than the wavelength, and a value for a range is a mean over photon energy.", "The lowest plasmon is taken as the first energy at which ε₁ rises through zero with an ε₂ under 2, or under 5 if that zero is sharp. The strongest peak of energy loss can lie far higher. Over 8 eV ε₁ often grazes zero, so the plasmon can be many eV wide, and another zero could have counted. Its energy hasn't been tested against measurement."], "structure": {"cell": {"a": 8.318, "b": 9.635, "c": 6.463}, "sites": [["Ni", "16b", 0.0732, 0.1156, 0], ["Rh", "16b", 0.0322, 0.1336, 0.4336], ["B", "16b", 0.0425, 0.2218, 0.7174]], "relaxed_in": "r²SCAN", "starting_structure": "a calculated one from the Alexandria database"}, "values": {"unscreened_plasma_energy_of_free_electrons_eV": 3.42, "least_unscreened_plasma_energy_over_polarisations_eV": 3.0, "polarisation_of_plasmon_and_onset": "along a", "lowest_plasmon_eV": 23.04, "interband_onset_eV": null, "reflectance_percent": {"450 nm": 43, "550 nm": 49, "633 nm": 54, "650 nm": 55}, "permittivity_at_633_nm": {"ε1": -2.0, "ε2": 18}, "interband_ε2": {"0.5 eV": 90, "0.75 eV": 57, "1 eV": 38, "1.25 eV": 29, "1.5 eV": 22, "2 eV": 18, "3 eV": 13, "5 eV": 9.0}, "plasmonic_quality_−ε1/ε2_at_633_nm": 0.11, "colour_CIELAB": {"L*": 76, "a*": 3, "b*": 7, "C*": 7}, "sunlight_absorbed_by_an_opaque_piece_percent": 42, "daylight_through_a_10_nm_film_percent": 29, "width_of_hyperbolic_range_eV": 0.0, "absorption_of_a_small_sphere_in_water_um2_per_um3": {"400 to 700 nm": 16, "700 to 1350 nm": 5.5}, "mean_interband_ε2_from_800_to_2500_nm": 43}, "ground_state": {"method": "r²SCAN", "program": "dft", "energy_above_hull_meV_per_atom": 59, "magnetic_order": "none"}, "notes_on_the_results": {"notes": ["The free electrons' plasma energy is 3.42 eV (3.7 along a, 3.0 along b and 3.5 along c). The plasmon is given for light polarised along a, where the crystal conducts best. That polarisation's ε₁ first rises through zero at 2.26 eV, but with an ε₂ of 14 that is too damped to count as a plasmon. The lowest zero that is sharp, or has little loss, is the plasmon at 23.04 eV.", "For light polarised along a, the ε₂ of the transitions between bands is already over 1 at 0.3 eV, the lowest energy that is looked at, so no onset is given. A clear window, in which it stays under 1 just above the plasmon, is looked for only where the plasmon lies under 5 eV.", "At 633 nm, depending on the polarisation, it reflects 53% along a, 54% along b and 56% along c, a contrast of 4 points by the unrounded values.", "The absorption of a small sphere of it in water has no strong, clear peak between 0.5 and 5 eV, but rises to 53 μm² per μm³ by 5 eV. The sphere's plasmon needs ε₁ near −3.5 and a small ε₂.", "From 4.92 eV to 5.16 eV, ε₁ is negative for one polarisation and positive for another, and that is the widest of several such stretches. But to count as hyperbolic it has to be larger in size than ε₂ in both, and no such range is 0.05 eV wide. Within that stretch it comes nearest at 5.00 eV, where ε is −0.59 + 8.1i along a, 0.15 + 9.6i along b and −0.64 + 9.3i along c.", "The remaining notes are on the crystal's structure and ground state.", "Another structure of this formula, one from Alexandria in space group C2/m, lies 17 meV per atom below the crystal."]}, "run_times": {"this_property": ["r²SCAN single point with independent-particle optics (12 atoms, 8×8×8 k-mesh, 162 bands, k·p interpolation between the k-points): 4.1 min on 4 vCPUs (Intel Xeon)."]}}